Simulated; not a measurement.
{"material": "NbNi₃ on GaAs(001)", "family": "metallic compounds on III–V and II–VI semiconductors", "design": {"semiconductor": "GaAs", "face": "(001)", "contact": "NbNi3"}, "name": "NbNi₃ on GaAs(001)", "semiconductor": "GaAs", "semiconductor_face": "(001)", "contact": "NbNi3", "contact_structure": "relaxed from COD 1522733", "contact_space_group": "Pmmn", "spin": "none, so any magnetic order is left out", "terminating_element": null, "segregated_element": null, "method": "Periodic cells of alternating semiconductor and contact, each with two interfaces and its own orientation of the contact, which takes the strain. The learned potential PET-MAD chose each cell's endings and arrangement. Our DFT code then relaxed all but the semiconductor's middle in r²SCAN (PAW, 480 eV). A barrier joins r²SCAN's Fermi level to the bulk's HSE06 band edges through the electrostatic potential in that middle, with spin–orbit coupling in the valence edge. It and the interface energy are means of the cell's two interfaces. The interface energy is against the bulk semiconductor and the strained contact, whose strain energy is the learned potential's, at the chemical potentials given, which are in the middle of any range that is left free, and against the pure element for any added atoms. That with no reservoir has each cell at the potentials that favour it least, of those that the two crystals allow. A relaxation has settled once its forces are under 0.12 eV/Å and the next step promises under 0.03 eV, or once they are under 0.35 eV/Å and two steps have gained under 0.03 eV.", "check_against_measurements": {"summary": "This method failed its comparison with measurements on such contacts. Against 47 published barriers of cleanly laid contacts on III–V crystals, nearly all pure metals and two on an antimony-covered face, it was 0.30 eV off (root mean square), and 0.19 eV too low on average. The difference between two contacts on one crystal was 0.22 eV off, which is worse than the 0.17 eV of predicting none, though the difference between two semiconductors under one metal did beat that. These compounds, the ordered alloys and interface energies are unchecked. So these values are this method's, and aren't known to be a real contact's.", "properties": {}}, "notes": ["with one cell, the barrier is that of the arrangement found, and another search could give a different one", "arsenic's chemical potential is against its layers as r²SCAN relaxed them, which lie much further apart than in grey arsenic", "every interface is clean and at 0 K; the search lets the outer 3 to 4 Å of each crystal mix, which for a reactive metal can take up most or all of the contact, as that may be only 11 Å thick", "the search is short and can miss the lowest arrangement, and the barriers have no image lowering or band bending", "the k-mesh is shifted to leave out the zone's centre, so states at a band's very edge aren't sampled; a negative barrier means that the Fermi level lies in the band, and its size is rough", "VASP supplied the band edges' small steps from the k-mesh to the true extrema, and the spin–orbit shift"], "caution": "Some of these results are doubtful; see the notes after them.", "electron_barrier_eV": 0.72, "hole_barrier_eV": 0.5, "hse06_band_gap_eV": 1.23, "interface_energy_J_per_m2": 0.86, "interface_energy_with_no_reservoir_J_per_m2": 1.19, "values_are": "means over the cells", "cells_without_a_result": 0, "barrier_standard_error_eV": 0.14, "barrier_standard_error_is": "from the 0.14 eV by which such a contact's cells usually scatter", "chemical_potentials_against_the_elements_eV": {"Ga": -0.45, "As": -0.45, "Nb": -0.56, "Ni": -0.19}, "cells": [{"contact_face": "(010)", "contact_strains_percent": [6.3, -0.6], "area_angstrom2": 80.4, "formula": "As45Ga40Nb24Ni78", "electron_barrier_eV": 0.72, "hole_barrier_eV": 0.5, "interface_energy_J_per_m2": 0.86, "rough_electron_barriers_at_the_semiconductors_upper_and_lower_faces_from_the_field_in_its_middle_eV": [0.64, 0.8], "k_mesh": [4, 4, 1], "largest_force_eV_per_angstrom": 0.041, "relaxation_settled": true, "thickest_mixed_layer_angstrom": 1.4, "contact_atoms": 102, "contact_atoms_over_3.6_angstrom_from_the_semiconductors": 64, "structure_from_the_learned_potential": {"lattice_angstrom": [[4.01, 8.019, 0.0], [-8.019, 4.01, 0.0], [-2.187, 2.066, 39.27]], "species": ["Ni", "Ni", "Ni", "Ni", "Ni", "Ni", "Ni", "Ni", "Nb", "Nb", "Ni", "Nb", "Nb", "Ni", "Ni", "Ni", "As", "Ni", "As", "Ni", "Ni", "Ni", "Ni", "Ni", "As", "As", "As", "Ga", "Ga", "Ga", "Ga", "Ga", "As", "As", "As", "As", "As", "Ga", "Ga", "Ga", "Ga", "Ga", "As", "As", "As", "As", "As", "Ga", "Ga", "Ga", "Ga", "Ga", "As", "As", "As", "As", "As", "Ga", "Ga", "Ga", "Ga", "Ga", "As", "As", "As", "As", "As", "Ga", "Ga", "Ga", "Ga", "Ga", "As", "As", "As", "As", "As", "Ga", "Ga", "Ga", "Ga", "Ga", "As", "As", "As", "As", "As", "Ga", "Ga", "Ga", "Ga", "Ga", "As", "As", "As", "As", "As", "Ga", "Ga", "Ga", "Ga", "Ga", "Ni", "Ni", "As", "As", "As", "Ni", "Ni", "Ni", "As", "As", "Ni", "Ni", "Ni", "Ni", "Ni", "Ni", "Ni", "Nb", "Nb", "Nb", "Nb", "Ni", "Ni", "Ni", "Ni", "Ni", "Ni", "Ni", "Ni", "Ni", "Ni", "Ni", "Ni", "Nb", "Nb", "Nb", "Nb", "Ni", "Ni", "Ni", "Ni", "Ni", "Ni", "Ni", "Ni", "Ni", "Ni", "Ni", "Ni", "Nb", "Nb", "Nb", "Nb", "Ni", "Ni", "Ni", "Ni", "Ni", "Ni", "Ni", "Ni", "Ni", "Ni", "Ni", "Ni", "Nb", "Nb", "Nb", "Nb", "Ni", "Ni", "Ni", "Ni", "Ni", "Ni", "Ni", "Ni", "Ni", "Ni", "Ni", "Ni", "Nb", "Nb", "Nb", "Nb"], "cartesian_positions_angstrom": [[1.869, 8.2, -14.63], [-2.107, 10.163, -14.624], [-1.869, 7.504, -14.584], [-4.129, 6.155, -14.531], [-0.117, 4.162, -14.529], [2.159, 5.532, -14.56], [-3.898, 3.523, -14.519], [0.137, 1.582, -14.455], [-4.08, 11.208, -13.519], [-2.115, 5.198, -13.321], [-3.728, 8.664, -13.358], [-0.15, 9.025, -13.333], [-6.009, 7.168, -13.258], [0.173, 6.411, -13.273], [-5.875, 4.592, -13.204], [-1.955, 2.498, -13.15], [-4.048, 3.493, -12.109], [1.988, 8.259, -12.166], [-0.133, 3.98, -12.09], [-2.048, 10.178, -12.129], [-1.958, 7.449, -12.087], [2.25, 5.665, -12.06], [0.108, 1.558, -11.881], [-4.076, 5.87, -11.847], [-4.234, 8.072, -11.19], [0.165, 7.315, -11.123], [-4.023, 11.28, -10.986], [-6.093, 5.864, -10.325], [-1.624, 1.809, -10.206], [-2.32, 5.989, -10.108], [-1.977, 9.982, -9.796], [1.904, 6.049, -9.662], [-1.98, 3.919, -8.738], [1.942, 3.858, -8.565], [-5.927, 4.064, -8.517], [-2.049, 7.925, -8.454], [2.02, 8.111, -8.361], [-0.042, 3.995, -7.16], [-3.923, 4.006, -7.155], [-4.083, 8.005, -7.091], [-7.946, 4.023, -7.058], [-0.033, 8.029, -7.028], [-4.011, 2.036, -5.668], [-3.994, 5.992, -5.684], [-4.011, 10.015, -5.674], [-0.001, 2.027, -5.669], [-0.009, 5.982, -5.684], [2.005, 6.015, -4.253], [-2.005, 2.005, -4.253], [-2.005, 6.015, -4.253], [-2.005, 10.024, -4.253], [-6.015, 6.015, -4.253], [2.005, 8.019, -2.835], [-2.005, 4.01, -2.835], [-2.005, 8.019, -2.835], [-6.015, 4.01, -2.835], [2.005, 4.01, -2.835], [-4.01, 8.019, -1.418], [4.01, 8.019, -1.418], [0.0, 4.01, -1.418], [0.0, 8.019, -1.418], [-4.01, 4.01, -1.418], [-4.01, 10.024, 0.0], [0.0, 2.005, 0.0], [0.0, 6.015, 0.0], [-4.01, 2.005, 0.0], [-4.01, 6.015, 0.0], [-2.005, 6.015, 1.418], [-2.005, 10.024, 1.418], [-6.015, 6.015, 1.418], [2.005, 6.015, 1.418], [-2.005, 2.005, 1.418], [-2.005, 8.019, 2.835], [-6.015, 4.01, 2.835], [2.005, 4.01, 2.835], [2.005, 8.019, 2.835], [-2.005, 4.01, 2.835], [0.0, 4.01, 4.253], [0.0, 8.019, 4.253], [-4.01, 4.01, 4.253], [-4.01, 8.019, 4.253], [0.0, 0.0, 4.253], [-0.018, 6.011, 5.685], [-4.04, 1.995, 5.695], [-3.957, 6.029, 5.642], [-3.999, 10.029, 5.698], [0.007, 1.996, 5.678], [-5.948, 5.973, 7.01], [1.99, 5.972, 7.079], [-2.016, 2.014, 7.084], [-2.004, 6.109, 7.14], [-2.019, 10.049, 7.182], [-2.163, 4.051, 8.471], [-6.056, 7.915, 8.458], [1.948, 7.972, 8.489], [-5.838, 4.099, 8.557], [-2.121, 8.065, 8.639], [-0.122, 3.868, 9.72], [-7.944, 3.999, 9.749], [-0.18, 8.602, 10.048], [-3.903, 3.621, 10.218], [-4.776, 7.942, 10.544], [1.875, 7.793, 10.914], [-2.507, 8.11, 10.998], [0.725, 5.755, 11.174], [-1.204, 1.966, 11.186], [-2.541, 10.428, 11.269], [-0.347, 10.144, 12.017], [-2.272, 3.795, 12.163], [-0.047, 0.226, 12.196], [-6.052, 5.719, 12.241], [-2.317, 6.17, 12.262], [-0.291, 7.582, 12.272], [-4.314, 9.517, 12.323], [1.683, 4.08, 12.389], [1.615, 9.193, 13.271], [-0.383, 5.198, 13.356], [-4.303, 7.218, 13.415], [-6.341, 3.204, 13.477], [1.878, 6.659, 13.516], [-4.13, 4.476, 13.525], [-0.167, 2.616, 13.558], [-2.138, 8.69, 13.581], [-4.325, 2.192, 14.648], [-2.332, 6.225, 14.699], [-0.326, 0.204, 14.696], [-6.084, 5.592, 14.724], [-2.068, 3.611, 14.752], [-0.078, 7.598, 14.753], [1.676, 4.23, 14.777], [-4.116, 9.593, 14.784], [-2.009, 8.553, 16.007], [1.994, 6.57, 15.989], [-4.012, 4.566, 15.972], [0.013, 2.553, 15.992], [-2.304, 1.195, 15.901], [-6.314, 3.196, 15.984], [-0.3, 5.216, 15.968], [-4.313, 7.208, 15.959], [-0.055, 7.598, 17.219], [-4.073, 9.601, 17.234], [-2.065, 3.585, 17.22], [-6.071, 5.586, 17.212], [-4.33, 2.214, 17.197], [-0.335, 0.217, 17.21], [-2.333, 6.222, 17.226], [1.673, 4.225, 17.254], [-2.394, 1.252, 18.437], [-6.406, 3.256, 18.464], [-0.395, 5.257, 18.478], [-4.403, 7.257, 18.476], [-2.091, 8.608, 18.486], [1.918, 6.607, 18.483], [-4.094, 4.601, 18.49], [-0.086, 2.598, 18.492], [-4.336, 2.222, 19.683], [-0.325, 0.218, 19.687], [-2.333, 6.224, 19.721], [1.677, 4.219, 19.73], [-0.053, 7.589, 19.724], [-4.06, 9.59, 19.731], [-2.056, 3.591, 19.74], [-6.064, 5.592, 19.738], [-1.989, 8.556, 20.964], [2.026, 6.555, 20.96], [-3.995, 4.558, 20.988], [0.017, 2.554, 20.988], [-2.297, 1.205, 20.92], [-6.31, 3.206, 20.948], [-0.296, 5.207, 20.981], [-4.305, 7.205, 20.969], [-0.049, 7.586, 22.194], [-4.047, 9.59, 22.196], [-2.056, 3.605, 22.246], [-6.068, 5.586, 22.241], [-4.334, 2.23, 22.185], [-0.304, 0.22, 22.191], [-2.324, 6.22, 22.249], [1.686, 4.21, 22.249], [-2.39, 1.248, 23.358], [-6.382, 3.25, 23.455], [-0.376, 5.259, 23.511], [-4.38, 7.244, 23.49], [-2.068, 8.605, 23.455], [1.928, 6.595, 23.435], [-4.096, 4.609, 23.526], [-0.088, 2.623, 23.514]]}, "structure_relaxed_in_r2scan": {"lattice_angstrom": [[4.01, 8.019, 0.0], [-8.019, 4.01, 0.0], [-2.18, 2.072, 39.247]], "species": ["Ni", "Ni", "Ni", "Ni", "Ni", "Ni", "Ni", "Ni", "Nb", "Nb", "Ni", "Nb", "Nb", "Ni", "Ni", "Ni", "As", "Ni", "As", "Ni", "Ni", "Ni", "Ni", "Ni", "As", "As", "As", "Ga", "Ga", "Ga", "Ga", "Ga", "As", "As", "As", "As", "As", "Ga", "Ga", "Ga", "Ga", "Ga", "As", "As", "As", "As", "As", "Ga", "Ga", "Ga", "Ga", "Ga", "As", "As", "As", "As", "As", "Ga", "Ga", "Ga", "Ga", "Ga", "As", "As", "As", "As", "As", "Ga", "Ga", "Ga", "Ga", "Ga", "As", "As", "As", "As", "As", "Ga", "Ga", "Ga", "Ga", "Ga", "As", "As", "As", "As", "As", "Ga", "Ga", "Ga", "Ga", "Ga", "As", "As", "As", "As", "As", "Ga", "Ga", "Ga", "Ga", "Ga", "Ni", "Ni", "As", "As", "As", "Ni", "Ni", "Ni", "As", "As", "Ni", "Ni", "Ni", "Ni", "Ni", "Ni", "Ni", "Nb", "Nb", "Nb", "Nb", "Ni", "Ni", "Ni", "Ni", "Ni", "Ni", "Ni", "Ni", "Ni", "Ni", "Ni", "Ni", "Nb", "Nb", "Nb", "Nb", "Ni", "Ni", "Ni", "Ni", "Ni", "Ni", "Ni", "Ni", "Ni", "Ni", "Ni", "Ni", "Nb", "Nb", "Nb", "Nb", "Ni", "Ni", "Ni", "Ni", "Ni", "Ni", "Ni", "Ni", "Ni", "Ni", "Ni", "Ni", "Nb", "Nb", "Nb", "Nb", "Ni", "Ni", "Ni", "Ni", "Ni", "Ni", "Ni", "Ni", "Ni", "Ni", "Ni", "Ni", "Nb", "Nb", "Nb", "Nb"], "cartesian_positions_angstrom": [[1.859, 8.191, -14.615], [-2.124, 10.145, -14.633], [-1.87, 7.499, -14.572], [-4.136, 6.154, -14.538], [-0.126, 4.153, -14.521], [2.148, 5.525, -14.548], [-3.914, 3.52, -14.532], [0.132, 1.59, -14.448], [-4.082, 11.209, -13.527], [-2.127, 5.184, -13.319], [-3.711, 8.652, -13.351], [-0.137, 9.02, -13.316], [-5.994, 7.177, -13.26], [0.178, 6.386, -13.263], [-5.866, 4.575, -13.217], [-1.944, 2.499, -13.167], [-4.036, 3.495, -12.156], [1.997, 8.261, -12.143], [-0.144, 3.978, -12.103], [-2.058, 10.226, -12.126], [-1.98, 7.42, -12.095], [2.272, 5.672, -12.042], [0.133, 1.564, -11.869], [-4.095, 5.858, -11.849], [-4.218, 8.052, -11.188], [0.14, 7.346, -11.123], [-3.999, 11.311, -10.988], [-6.099, 5.901, -10.283], [-1.615, 1.791, -10.214], [-2.27, 6.003, -10.106], [-2.006, 9.994, -9.787], [1.911, 6.041, -9.67], [-1.981, 3.92, -8.739], [1.942, 3.862, -8.541], [-5.918, 4.077, -8.5], [-2.06, 7.937, -8.444], [2.019, 8.108, -8.365], [-0.054, 3.991, -7.152], [-3.913, 4.009, -7.145], [-4.08, 8.003, -7.068], [-7.945, 4.024, -7.054], [-0.038, 8.034, -7.025], [-4.01, 2.037, -5.663], [-3.994, 5.99, -5.67], [-4.011, 10.019, -5.665], [-0.004, 2.026, -5.662], [-0.009, 5.986, -5.682], [2.005, 6.015, -4.253], [-2.005, 2.005, -4.253], [-2.005, 6.015, -4.253], [-2.005, 10.024, -4.253], [-6.015, 6.015, -4.253], [2.005, 8.019, -2.835], [-2.005, 4.01, -2.835], [-2.005, 8.019, -2.835], [-6.015, 4.01, -2.835], [2.005, 4.01, -2.835], [-4.01, 8.019, -1.418], [4.01, 8.019, -1.418], [0.0, 4.01, -1.418], [0.0, 8.019, -1.418], [-4.01, 4.01, -1.418], [-4.01, 10.024, 0.0], [0.0, 2.005, 0.0], [0.0, 6.015, 0.0], [-4.01, 2.005, 0.0], [-4.01, 6.015, 0.0], [-2.005, 6.015, 1.418], [-2.005, 10.024, 1.418], [-6.015, 6.015, 1.418], [2.005, 6.015, 1.418], [-2.005, 2.005, 1.418], [-2.005, 8.019, 2.835], [-6.015, 4.01, 2.835], [2.005, 4.01, 2.835], [2.005, 8.019, 2.835], [-2.005, 4.01, 2.835], [0.0, 4.01, 4.253], [0.0, 8.019, 4.253], [-4.01, 4.01, 4.253], [-4.01, 8.019, 4.253], [0.0, 0.0, 4.253], [-0.018, 6.006, 5.673], [-4.038, 1.997, 5.688], [-3.951, 6.028, 5.636], [-4.004, 10.029, 5.693], [0.005, 1.998, 5.672], [-5.946, 5.976, 6.996], [1.982, 5.976, 7.077], [-2.015, 2.007, 7.087], [-1.997, 6.1, 7.132], [-2.023, 10.031, 7.174], [-2.157, 4.05, 8.473], [-6.048, 7.912, 8.455], [1.951, 7.974, 8.493], [-5.832, 4.091, 8.536], [-2.085, 8.052, 8.622], [-0.117, 3.88, 9.732], [-7.926, 4.054, 9.738], [-0.164, 8.611, 10.086], [-3.905, 3.596, 10.21], [-4.779, 7.973, 10.549], [1.891, 7.733, 10.902], [-2.518, 8.098, 10.964], [0.742, 5.738, 11.207], [-1.209, 1.944, 11.221], [-2.555, 10.413, 11.269], [-0.389, 10.186, 12.034], [-2.259, 3.807, 12.16], [-0.041, 0.206, 12.186], [-6.059, 5.715, 12.266], [-2.33, 6.193, 12.279], [-0.292, 7.568, 12.277], [-4.325, 9.52, 12.334], [1.694, 4.064, 12.388], [1.584, 9.21, 13.266], [-0.405, 5.203, 13.363], [-4.306, 7.225, 13.442], [-6.335, 3.236, 13.483], [1.862, 6.659, 13.53], [-4.119, 4.481, 13.527], [-0.182, 2.626, 13.577], [-2.153, 8.701, 13.569], [-4.316, 2.194, 14.649], [-2.317, 6.22, 14.707], [-0.323, 0.193, 14.693], [-6.084, 5.58, 14.718], [-2.068, 3.609, 14.775], [-0.071, 7.619, 14.765], [1.685, 4.23, 14.774], [-4.116, 9.58, 14.796], [-1.999, 8.558, 16.009], [2.004, 6.577, 15.996], [-4.005, 4.57, 15.972], [0.026, 2.559, 15.996], [-2.285, 1.189, 15.898], [-6.295, 3.18, 15.984], [-0.281, 5.222, 15.96], [-4.299, 7.214, 15.968], [-0.049, 7.603, 17.21], [-4.07, 9.596, 17.223], [-2.058, 3.589, 17.214], [-6.069, 5.58, 17.195], [-4.322, 2.215, 17.198], [-0.331, 0.214, 17.208], [-2.331, 6.219, 17.227], [1.672, 4.223, 17.258], [-2.396, 1.251, 18.432], [-6.412, 3.259, 18.46], [-0.406, 5.267, 18.474], [-4.417, 7.261, 18.478], [-2.101, 8.615, 18.479], [1.906, 6.614, 18.477], [-4.101, 4.603, 18.48], [-0.094, 2.604, 18.487], [-4.333, 2.215, 19.674], [-0.32, 0.217, 19.675], [-2.339, 6.216, 19.715], [1.677, 4.224, 19.72], [-0.06, 7.583, 19.722], [-4.061, 9.593, 19.726], [-2.054, 3.592, 19.74], [-6.064, 5.593, 19.732], [-1.985, 8.548, 20.958], [2.031, 6.552, 20.95], [-3.982, 4.548, 20.977], [0.027, 2.548, 20.977], [-2.283, 1.195, 20.905], [-6.299, 3.197, 20.939], [-0.286, 5.202, 20.972], [-4.298, 7.203, 20.961], [-0.054, 7.583, 22.181], [-4.051, 9.592, 22.185], [-2.053, 3.606, 22.232], [-6.064, 5.583, 22.223], [-4.336, 2.232, 22.184], [-0.308, 0.221, 22.181], [-2.331, 6.224, 22.255], [1.681, 4.207, 22.243], [-2.404, 1.242, 23.336], [-6.389, 3.255, 23.441], [-0.388, 5.262, 23.5], [-4.385, 7.251, 23.475], [-2.074, 8.622, 23.437], [1.92, 6.605, 23.418], [-4.1, 4.602, 23.5], [-0.107, 2.625, 23.507]]}}], "notes_on_the_results": {"notes": ["in cell 1 the two interfaces together are rich in the semiconductor's anions, as the search could choose among a face's endings and add atoms; a real contact with fewer to draw on could have another barrier", "the search could add or remove atoms at the chemical potentials given, as if from a reservoir, and the interface energy includes what that gained; had the two crystals been their only source, with pure elements left over, the same cells would give 1.19 J/m², or less if those elements reacted in turn", "the calculated gap is 0.2 to 0.4 eV narrower than the measured one"]}, "run_times": ["structure search with the learned potential PET-MAD (187 atoms): 1,153 s on 16 vCPUs (AMD EPYC).", "r²SCAN relaxation in our DFT code (187 atoms): 304 s on 16 vCPUs (AMD EPYC).", "r²SCAN single point in our DFT code (187 atoms): 933 s on 60 vCPUs (AMD EPYC)."]}